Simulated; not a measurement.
{"material": "amorphous Si₀.₆Sr₀.₄O₀.₉₇N₀.₄₂ on InGaSb₂", "family": "amorphous insulators on silicon, germanium and other cubic channels", "design": {"channel": "InGaSb2", "host": "Si", "guest": "Sr", "share": 0.4, "nitrogen": 0.3}, "what": "one periodic stack of amorphous Si₀.₆Sr₀.₄O₀.₉₇N₀.₄₂ and InGaSb₂(001), with two interfaces", "formula": "Ga24In24Sr31N36O83Sb40Si47", "method": "A stack is periodic, with two abrupt interfaces on InGaSb₂(001), and has no native oxide, interlayer, hydrogen or fixed charge. Both of the channel's faces end in Ga and In. The insulator has just enough extra anions to take the electrons of the faces' cut bonds. The channel is an unstrained, ordered cell of eight atoms, and not a random alloy. The insulator was melted and quenched between the faces by the learned potential PET-MAD, with every mass set to 25 u, under restraints that keep the channel whole, its back bonds free of anions, the anions apart and the film unpolarised. Then r²SCAN relaxed it for up to about eight steps at one k-point, with the channel's inner planes held, and lined up the two sides by the potentials at their atoms. The insulator's edges are medians over 6 cells of the glass alone, which PET-MAD quenched and r²SCAN relaxed. They are from PBE0 with 1/ε∞ of exact exchange, in one snapshot of PET-MAD's zero-point and 300 K vibrations. The channel's edges are HSE06's at r²SCAN's lattice, with the valence edge raised as spin–orbit coupling raises r²SCAN's. The code is our DFT code, but for the channel's lattice and spin–orbit shift and the glass's ε∞, which are VASP's.", "check_against_measurements": {"summary": "This method failed its check, against internal photoemission from one group on 12 channels and photoemission from seven groups on silicon. Between channels, a change in the insulator's conduction edge over the channel's valence edge was 0.68 eV off (root mean square), where 0.5 was allowed and predicting no change gives 0.70. A change of insulator was 0.69 eV off for electrons, against 0.64, and 0.87 for holes, against 0.92. Without silica, both were about twice as far off as predicting no change. Against internal photoemission, the conduction edges of insulators other than silica lay 0.5 eV too low on silicon, on average, and 0.5 eV too high on germanium. Barriers for holes were 0.7 eV too high on average, and Al₂O₃'s and HfO₂'s on silicon 0.9 to 2.3 eV too high. Nine of the alloy channels weren't compared, SiGe among them. The channel's gap, which the barrier for electrons subtracts, is unchecked, as are the density, the permittivity and the bonds.", "properties": {}}, "caveats": ["The potential feels no long-range field, and it sets where the ions near the interface end up, and so the interface's dipole. Melting eight pairs again in r²SCAN moved their mean barriers by up to 0.7 eV, and the standard errors leave that out.", "A stack has a gap if r²SCAN gives it over 0.3 eV at its one k-point. The others are averaged in, and the mean is unsound if they are the majority.", "By our own rule, a cell is partly crystallised if its cations' strongest Bragg peak is over half a perfect crystal's. Glassy ones have 0.15 to 0.4 of it, and some lie between.", "The hybrid's gaps of these glasses can miss those of real films by about 2 eV either way. Silica's is 9.9 eV against a measured 8.9 (Afanas'ev and Stesmans, 2000)."], "caution": "Some of these results are doubtful; see the notes after them.", "this_stack": {"electron_barrier_ev": 3.015, "hole_barrier_ev": 2.697, "r2scan_gap_at_one_k_point_ev": 0.795}, "mean_of_all_stacks": {"electron_barrier_ev": 3.339, "hole_barrier_ev": 2.367, "percent_with_a_gap": 60.0}, "partly_crystallised": false, "strongest_bragg_peak_of_the_cations": 0.107, "mean_atom_of_the_channel_faces": {"bonds_to_insulator_anions": 1.875, "bonds_to_insulator_cations": 0.188, "bonds_along_the_face": 0.0, "share_with_under_four_bonds": 0.125}, "largest_force_left_ev_angstrom": 0.288, "quench_ps": 13.8, "structure_from_learned_potential": {"lattice_angstrom": [[12.697, 0.0, 0.0], [0.0, 12.697, 0.0], [0.0, 0.0, 35.994]], "sites_fractional": [["Ga", 0.0032, 0.0014, 0.431], ["In", 0.2061, 0.2206, 0.4459], ["Ga", 0.0164, 0.5124, 0.4434], ["In", 0.191, 0.716, 0.4423], ["Ga", 0.5209, 0.0366, 0.4423], ["In", 0.7499, 0.2008, 0.4347], ["Ga", 0.5141, 0.5034, 0.4414], ["In", 0.7788, 0.7918, 0.4449], ["Sb", 0.1079, 0.3686, 0.3985], ["Sb", 0.382, 0.1421, 0.3994], ["Sb", 0.1233, 0.8712, 0.3935], ["Sb", 0.3821, 0.631, 0.4025], ["Sb", 0.6334, 0.3726, 0.3999], ["Sb", 0.8821, 0.1078, 0.3845], ["Sb", 0.6109, 0.8795, 0.4027], ["Sb", 0.8887, 0.6361, 0.4011], ["Ga", 0.0009, 0.2508, 0.3513], ["In", 0.2609, 0.008, 0.3532], ["Ga", 0.9995, 0.7485, 0.3519], ["In", 0.252, 0.5, 0.3567], ["Ga", 0.5032, 0.2576, 0.3538], ["In", 0.7335, 0.9842, 0.35], ["Ga", 0.4957, 0.7463, 0.3553], ["In", 0.7568, 0.5062, 0.3545], ["Sb", 0.1164, 0.125, 0.3087], ["Sb", 0.3836, 0.375, 0.3087], ["Sb", 0.1164, 0.625, 0.3087], ["Sb", 0.3836, 0.875, 0.3087], ["Sb", 0.6164, 0.125, 0.3087], ["Sb", 0.8836, 0.375, 0.3087], ["Sb", 0.6164, 0.625, 0.3087], ["Sb", 0.8836, 0.875, 0.3087], ["Ga", 0.0, 0.0, 0.2646], ["In", 0.25, 0.25, 0.2646], ["Ga", 0.0, 0.5, 0.2646], ["In", 0.25, 0.75, 0.2646], ["Ga", 0.5, 0.0, 0.2646], ["In", 0.75, 0.25, 0.2646], ["Ga", 0.5, 0.5, 0.2646], ["In", 0.75, 0.75, 0.2646], ["Sb", 0.1164, 0.375, 0.2205], ["Sb", 0.3836, 0.125, 0.2205], ["Sb", 0.1164, 0.875, 0.2205], ["Sb", 0.3836, 0.625, 0.2205], ["Sb", 0.6164, 0.375, 0.2205], ["Sb", 0.8836, 0.125, 0.2205], ["Sb", 0.6164, 0.875, 0.2205], ["Sb", 0.8836, 0.625, 0.2205], ["Ga", 0.0, 0.25, 0.1764], ["In", 0.25, 0.0, 0.1764], ["Ga", 0.0, 0.75, 0.1764], ["In", 0.25, 0.5, 0.1764], ["Ga", 0.5, 0.25, 0.1764], ["In", 0.75, 0.0, 0.1764], ["Ga", 0.5, 0.75, 0.1764], ["In", 0.75, 0.5, 0.1764], ["Sb", 0.1164, 0.125, 0.1323], ["Sb", 0.3836, 0.375, 0.1323], ["Sb", 0.1164, 0.625, 0.1323], ["Sb", 0.3836, 0.875, 0.1323], ["Sb", 0.6164, 0.125, 0.1323], ["Sb", 0.8836, 0.375, 0.1323], ["Sb", 0.6164, 0.625, 0.1323], ["Sb", 0.8836, 0.875, 0.1323], ["Ga", 0.0021, 0.9989, 0.0912], ["In", 0.2437, 0.2629, 0.0866], ["Ga", 0.011, 0.4932, 0.0884], ["In", 0.247, 0.7539, 0.0843], ["Ga", 0.4896, 0.008, 0.0905], ["In", 0.7465, 0.2562, 0.0872], ["Ga", 0.4985, 0.5017, 0.0872], ["In", 0.7487, 0.7506, 0.0906], ["Sb", 0.1258, 0.3907, 0.036], ["Sb", 0.3941, 0.144, 0.0454], ["Sb", 0.1107, 0.8936, 0.042], ["Sb", 0.4006, 0.6364, 0.0399], ["Sb", 0.6172, 0.3834, 0.0404], ["Sb", 0.8835, 0.1186, 0.0508], ["Sb", 0.6082, 0.8786, 0.0523], ["Sb", 0.893, 0.6306, 0.0502], ["Ga", 0.9967, 0.2389, 0.007], ["In", 0.2247, 0.0712, 0.0031], ["Ga", 0.9457, 0.7864, 0.0052], ["In", 0.3043, 0.5017, 0.9869], ["Ga", 0.5582, 0.2038, 0.0005], ["In", 0.7538, 0.9815, 0.0094], ["Ga", 0.5472, 0.7607, 0.9963], ["In", 0.7194, 0.5657, 0.0116], ["Sr", 0.702, 0.1065, 0.751], ["O", 0.6796, 0.4284, 0.6661], ["Sr", 0.726, 0.4728, 0.5244], ["N", 0.5138, 0.4351, 0.9115], ["O", 0.9263, 0.7716, 0.6184], ["Sr", 0.865, 0.8458, 0.7483], ["O", 0.6997, 0.2926, 0.7316], ["Sr", 0.0754, 0.897, 0.6046], ["O", 0.9871, 0.11, 0.8059], ["Si", 0.3704, 0.9675, 0.6064], ["O", 0.4631, 0.3934, 0.5415], ["N", 0.1821, 0.8846, 0.829], ["Sr", 0.6401, 0.9489, 0.83], ["Si", 0.1333, 0.3103, 0.7312], ["O", 0.011, 0.8746, 0.6756], ["N", 0.8404, 0.6635, 0.9327], ["Sr", 0.9949, 0.4433, 0.8757], ["N", 0.1764, 0.7084, 0.5032], ["Si", 0.5882, 0.897, 0.9156], ["Si", 0.4382, 0.9608, 0.759], ["Si", 0.4801, 0.7592, 0.855], ["Si", 0.7459, 0.5068, 0.8173], ["Si", 0.8111, 0.0368, 0.6775], ["O", 0.2174, 0.3893, 0.8943], ["Si", 0.3391, 0.1732, 0.7347], ["O", 0.456, 0.8605, 0.73], ["O", 0.3453, 0.334, 0.9512], ["Si", 0.8992, 0.8267, 0.6582], ["Sr", 0.8252, 0.7598, 0.5613], ["N", 0.481, 0.6678, 0.8917], ["O", 0.9785, 0.2294, 0.9183], ["Sr", 0.1214, 0.8841, 0.9464], ["Si", 0.9281, 0.6255, 0.7051], ["Sr", 0.1008, 0.5756, 0.7808], ["N", 0.7002, 0.8272, 0.9161], ["Sr", 0.854, 0.9756, 0.9155], ["Si", 0.6014, 0.6212, 0.592], ["N", 0.832, 0.8525, 0.9788], ["Si", 0.2794, 0.2904, 0.9138], ["Si", 0.5979, 0.674, 0.5091], ["Sr", 0.2371, 0.3502, 0.5469], ["O", 0.2375, 0.224, 0.5956], ["O", 0.9095, 0.9094, 0.4613], ["N", 0.5836, 0.4839, 0.5967], ["O", 0.8848, 0.2941, 0.9786], ["Sr", 0.1477, 0.0601, 0.8531], ["O", 0.3548, 0.7658, 0.8417], ["N", 0.9496, 0.0523, 0.5146], ["Sr", 0.5415, 0.9383, 0.5306], ["O", 0.8548, 0.0245, 0.7198], ["Si", 0.4026, 0.7151, 0.9285], ["O", 0.3668, 0.5117, 0.8648], ["N", 0.6606, 0.6825, 0.976], ["N", 0.5587, 0.7565, 0.819], ["Si", 0.4369, 0.5405, 0.9028], ["O", 0.1213, 0.4965, 0.5259], ["N", 0.0238, 0.2486, 0.7488], ["Sr", 0.0416, 0.6061, 0.6086], ["Sr", 0.7928, 0.2597, 0.8504], ["Si", 0.6569, 0.7265, 0.7919], ["O", 0.0813, 0.1386, 0.6343], ["Sr", 0.2578, 0.0287, 0.5125], ["O", 0.2789, 0.2142, 0.4982], ["Si", 0.4733, 0.4054, 0.5892], ["Sr", 0.6628, 0.5391, 0.7241], ["Si", 0.2461, 0.2939, 0.7944], ["O", 0.9813, 0.6389, 0.5395], ["O", 0.4387, 0.0231, 0.4846], ["N", 0.5536, 0.2349, 0.9467], ["O", 0.3393, 0.2151, 0.7786], ["Si", 0.97, 0.6933, 0.9293], ["O", 0.8398, 0.0703, 0.8576], ["Si", 0.0667, 0.8551, 0.8073], ["Sr", 0.8948, 0.3503, 0.694], ["Si", 0.9803, 0.1606, 0.4874], ["O", 0.6835, 0.6211, 0.6283], ["O", 0.058, 0.0417, 0.9132], ["O", 0.3575, 0.6543, 0.6483], ["Si", 0.6447, 0.13, 0.9409], ["O", 0.803, 0.4707, 0.6069], ["Si", 0.023, 0.2332, 0.7955], ["N", 0.4912, 0.2797, 0.6079], ["Si", 0.9127, 0.9242, 0.5082], ["O", 0.7926, 0.3201, 0.5578], ["O", 0.5068, 0.7052, 0.6035], ["O", 0.0364, 0.7332, 0.8171], ["O", 0.8512, 0.5437, 0.8386], ["N", 0.1552, 0.5533, 0.454], ["O", 0.6928, 0.0926, 0.6798], ["N", 0.3662, 0.5872, 0.9404], ["O", 0.8639, 0.7258, 0.6862], ["Sr", 0.5057, 0.3589, 0.8363], ["Si", 0.3298, 0.5253, 0.642], ["Si", 0.4688, 0.3192, 0.9276], ["Si", 0.2582, 0.4498, 0.8565], ["N", 0.4825, 0.8293, 0.9509], ["Sr", 0.3348, 0.72, 0.553], ["O", 0.9884, 0.8053, 0.9051], ["O", 0.5678, 0.1454, 0.5511], ["Si", 0.0825, 0.7444, 0.5368], ["O", 0.8971, 0.1283, 0.6625], ["Si", 0.9545, 0.1766, 0.6243], ["O", 0.2163, 0.1992, 0.7193], ["Si", 0.5191, 0.7497, 0.7238], ["O", 0.8046, 0.0019, 0.7919], ["Si", 0.5089, 0.1606, 0.5904], ["O", 0.6513, 0.2452, 0.803], ["Sr", 0.7674, 0.1403, 0.5375], ["O", 0.5321, 0.7561, 0.6765], ["O", 0.0307, 0.7209, 0.969], ["O", 0.7685, 0.1794, 0.9265], ["Sr", 0.5977, 0.9412, 0.6569], ["O", 0.5077, 0.7623, 0.5128], ["N", 0.9195, 0.1106, 0.5859], ["O", 0.8326, 0.3692, 0.909], ["O", 0.1646, 0.5208, 0.8422], ["O", 0.7619, 0.4146, 0.7854], ["O", 0.6273, 0.1259, 0.4636], ["Sr", 0.3679, 0.4901, 0.7406], ["Si", 0.0779, 0.1541, 0.9332], ["O", 0.8674, 0.2158, 0.4773], ["N", 0.2936, 0.9965, 0.9581], ["O", 0.3039, 0.3582, 0.8284], ["Si", 0.0063, 0.1126, 0.5519], ["Sr", 0.8737, 0.7325, 0.8538], ["O", 0.0329, 0.2205, 0.5254], ["Si", 0.7578, 0.7569, 0.9511], ["O", 0.5553, 0.4078, 0.7687], ["N", 0.321, 0.5391, 0.5143], ["N", 0.9977, 0.8458, 0.5309], ["Sr", 0.7062, 0.5217, 0.9104], ["O", 0.0341, 0.6062, 0.9051], ["Si", 0.9939, 0.5148, 0.5273], ["O", 0.4053, 0.8599, 0.6335], ["O", 0.25, 0.7433, 0.7767], ["Sr", 0.473, 0.2243, 0.4944], ["O", 0.4183, 0.2327, 0.7076], ["Si", 0.1344, 0.5097, 0.6867], ["N", 0.0735, 0.1147, 0.4571], ["O", 0.0225, 0.5788, 0.6765], ["N", 0.5476, 0.5515, 0.4929], ["O", 0.0539, 0.8926, 0.7639], ["N", 0.9294, 0.3064, 0.623], ["Sr", 0.1511, 0.7713, 0.719], ["O", 0.9349, 0.4882, 0.4888], ["N", 0.0929, 0.1557, 0.9793], ["O", 0.3673, 0.9247, 0.563], ["O", 0.8507, 0.5302, 0.7136], ["N", 0.4814, 0.048, 0.6117], ["Si", 0.6907, 0.4892, 0.6278], ["O", 0.666, 0.4574, 0.8476], ["O", 0.3639, 0.0465, 0.7361], ["O", 0.7901, 0.9136, 0.5226], ["N", 0.2958, 0.7951, 0.9245], ["O", 0.97, 0.923, 0.8307], ["O", 0.6926, 0.6012, 0.7912], ["O", 0.7037, 0.6982, 0.484], ["Sr", 0.5842, 0.2642, 0.6764], ["O", 0.192, 0.5776, 0.7187], ["N", 0.3592, 0.4639, 0.6022], ["Sr", 0.1708, 0.7079, 0.8719], ["Si", 0.3589, 0.8948, 0.9463], ["O", 0.1509, 0.2215, 0.8123], ["N", 0.2545, 0.0145, 0.6216], ["N", 0.6162, 0.027, 0.9133], ["O", 0.3733, 0.4586, 0.677], ["N", 0.1475, 0.7374, 0.5773], ["O", 0.9878, 0.6779, 0.7398], ["Si", 0.2013, 0.5722, 0.4984], ["O", 0.1912, 0.1987, 0.913], ["O", 0.6361, 0.7546, 0.7452], ["O", 0.9634, 0.3104, 0.8237], ["Si", 0.871, 0.3705, 0.5885], ["O", 0.5116, 0.871, 0.8782], ["Si", 0.4473, 0.7414, 0.642], ["O", 0.1242, 0.0694, 0.5656], ["Si", 0.896, 0.0267, 0.8208], ["Si", 0.6623, 0.3375, 0.7716], ["Si", 0.8617, 0.2705, 0.9357], ["O", 0.4345, 0.4009, 0.4696], ["N", 0.8, 0.9181, 0.6564], ["Si", 0.1833, 0.1143, 0.6059], ["N", 0.6583, 0.1017, 0.9871], ["O", 0.3918, 0.2621, 0.8929], ["Si", 0.2879, 0.8269, 0.8078], ["O", 0.5496, 0.0065, 0.7715], ["O", 0.4769, 0.6363, 0.7323], ["Sr", 0.0417, 0.0597, 0.7137], ["N", 0.1098, 0.3812, 0.6927], ["O", 0.7601, 0.7938, 0.8028], ["Si", 0.4353, 0.4799, 0.5063], ["O", 0.1971, 0.5279, 0.6461], ["N", 0.6567, 0.6498, 0.5517], ["N", 0.2033, 0.3798, 0.7635], ["O", 0.368, 0.9201, 0.7934], ["Sr", 0.2944, 0.2917, 0.6554], ["O", 0.9547, 0.4484, 0.5634]]}, "structure_after_r2scan": {"lattice_angstrom": [[12.697, 0.0, 0.0], [0.0, 12.697, 0.0], [0.0, 0.0, 35.994]], "sites_fractional": [["Ga", 0.0004, 0.0002, 0.4292], ["In", 0.2039, 0.218, 0.4446], ["Ga", 0.0121, 0.5101, 0.4415], ["In", 0.1929, 0.7098, 0.4415], ["Ga", 0.5171, 0.035, 0.4408], ["In", 0.7452, 0.2024, 0.4344], ["Ga", 0.5091, 0.4982, 0.4424], ["In", 0.7708, 0.7879, 0.4462], ["Sb", 0.1044, 0.3668, 0.3981], ["Sb", 0.3802, 0.1426, 0.398], ["Sb", 0.1228, 0.8681, 0.394], ["Sb", 0.3819, 0.6291, 0.4029], ["Sb", 0.631, 0.3741, 0.4003], ["Sb", 0.8783, 0.11, 0.3842], ["Sb", 0.6082, 0.8767, 0.4022], ["Sb", 0.8861, 0.6392, 0.4014], ["Ga", 0.9995, 0.2496, 0.3506], ["In", 0.2589, 0.0054, 0.3533], ["Ga", 0.9983, 0.7484, 0.3516], ["In", 0.2501, 0.4977, 0.3571], ["Ga", 0.5035, 0.2578, 0.3533], ["In", 0.7325, 0.9826, 0.35], ["Ga", 0.4944, 0.7452, 0.3549], ["In", 0.7572, 0.5072, 0.3549], ["Sb", 0.1164, 0.125, 0.3087], ["Sb", 0.3836, 0.375, 0.3087], ["Sb", 0.1164, 0.625, 0.3087], ["Sb", 0.3836, 0.875, 0.3087], ["Sb", 0.6164, 0.125, 0.3087], ["Sb", 0.8836, 0.375, 0.3087], ["Sb", 0.6164, 0.625, 0.3087], ["Sb", 0.8836, 0.875, 0.3087], ["Ga", 0.0, 0.0, 0.2646], ["In", 0.25, 0.25, 0.2646], ["Ga", 0.0, 0.5, 0.2646], ["In", 0.25, 0.75, 0.2646], ["Ga", 0.5, 0.0, 0.2646], ["In", 0.75, 0.25, 0.2646], ["Ga", 0.5, 0.5, 0.2646], ["In", 0.75, 0.75, 0.2646], ["Sb", 0.1164, 0.375, 0.2205], ["Sb", 0.3836, 0.125, 0.2205], ["Sb", 0.1164, 0.875, 0.2205], ["Sb", 0.3836, 0.625, 0.2205], ["Sb", 0.6164, 0.375, 0.2205], ["Sb", 0.8836, 0.125, 0.2205], ["Sb", 0.6164, 0.875, 0.2205], ["Sb", 0.8836, 0.625, 0.2205], ["Ga", 0.0, 0.25, 0.1764], ["In", 0.25, 0.0, 0.1764], ["Ga", 0.0, 0.75, 0.1764], ["In", 0.25, 0.5, 0.1764], ["Ga", 0.5, 0.25, 0.1764], ["In", 0.75, 0.0, 0.1764], ["Ga", 0.5, 0.75, 0.1764], ["In", 0.75, 0.5, 0.1764], ["Sb", 0.1164, 0.125, 0.1323], ["Sb", 0.3836, 0.375, 0.1323], ["Sb", 0.1164, 0.625, 0.1323], ["Sb", 0.3836, 0.875, 0.1323], ["Sb", 0.6164, 0.125, 0.1323], ["Sb", 0.8836, 0.375, 0.1323], ["Sb", 0.6164, 0.625, 0.1323], ["Sb", 0.8836, 0.875, 0.1323], ["Ga", 0.0013, 0.9987, 0.0903], ["In", 0.2469, 0.2606, 0.0851], ["Ga", 0.0115, 0.4923, 0.0874], ["In", 0.2451, 0.7558, 0.0845], ["Ga", 0.49, 0.0065, 0.089], ["In", 0.746, 0.2556, 0.0861], ["Ga", 0.5011, 0.4982, 0.0859], ["In", 0.7478, 0.75, 0.0907], ["Sb", 0.1191, 0.3812, 0.0339], ["Sb", 0.3887, 0.1356, 0.0418], ["Sb", 0.1043, 0.8858, 0.0403], ["Sb", 0.3998, 0.6396, 0.0407], ["Sb", 0.6143, 0.374, 0.0365], ["Sb", 0.8764, 0.1106, 0.049], ["Sb", 0.6037, 0.8702, 0.0504], ["Sb", 0.8878, 0.6257, 0.0499], ["Ga", 0.993, 0.2233, 0.0037], ["In", 0.2201, 0.0548, 0.9999], ["Ga", 0.9384, 0.7756, 0.0029], ["In", 0.2898, 0.5121, 0.99], ["Ga", 0.5508, 0.1929, 0.9957], ["In", 0.7484, 0.9713, 0.0064], ["Ga", 0.5417, 0.7479, 0.9949], ["In", 0.7221, 0.5547, 0.0082], ["Sr", 0.6932, 0.084, 0.7482], ["O", 0.6707, 0.4024, 0.6621], ["Sr", 0.7185, 0.4639, 0.5244], ["N", 0.4964, 0.4111, 0.9027], ["O", 0.9155, 0.7569, 0.6144], ["Sr", 0.8506, 0.827, 0.7454], ["O", 0.7021, 0.2681, 0.7274], ["Sr", 0.0629, 0.8879, 0.6025], ["O", 0.9851, 0.0906, 0.8057], ["Si", 0.3586, 0.9574, 0.6039], ["O", 0.4452, 0.3834, 0.5419], ["N", 0.1722, 0.8563, 0.8256], ["Sr", 0.6361, 0.9289, 0.8284], ["Si", 0.1203, 0.2944, 0.7287], ["O", 0.9957, 0.8559, 0.6732], ["N", 0.8345, 0.6422, 0.9325], ["Sr", 0.9914, 0.4147, 0.8782], ["N", 0.1698, 0.7004, 0.502], ["Si", 0.5826, 0.8737, 0.9125], ["Si", 0.4286, 0.9477, 0.7589], ["Si", 0.4723, 0.7356, 0.8522], ["Si", 0.7477, 0.4879, 0.8115], ["Si", 0.7997, 0.0196, 0.6733], ["O", 0.2007, 0.3568, 0.888], ["Si", 0.3317, 0.1599, 0.7323], ["O", 0.4497, 0.8504, 0.729], ["O", 0.3355, 0.304, 0.9438], ["Si", 0.8851, 0.8105, 0.6541], ["Sr", 0.8169, 0.752, 0.5565], ["N", 0.4734, 0.6454, 0.8892], ["O", 0.9704, 0.2117, 0.915], ["Sr", 0.1141, 0.864, 0.9433], ["Si", 0.9029, 0.6081, 0.7005], ["Sr", 0.026, 0.5279, 0.7822], ["N", 0.6953, 0.8035, 0.9118], ["Sr", 0.8431, 0.9582, 0.9124], ["Si", 0.5921, 0.6066, 0.5921], ["N", 0.8255, 0.84, 0.9753], ["Si", 0.2693, 0.261, 0.9072], ["Si", 0.59, 0.6665, 0.5104], ["Sr", 0.2253, 0.3376, 0.5462], ["O", 0.227, 0.2144, 0.5966], ["O", 0.9049, 0.906, 0.4582], ["N", 0.5745, 0.4688, 0.594], ["O", 0.878, 0.274, 0.9756], ["Sr", 0.1412, 0.0355, 0.8502], ["O", 0.347, 0.7438, 0.8392], ["N", 0.9482, 0.0451, 0.5119], ["Sr", 0.5276, 0.9333, 0.5296], ["O", 0.844, 0.0035, 0.7153], ["Si", 0.4017, 0.6954, 0.927], ["O", 0.3283, 0.5109, 0.8684], ["N", 0.6549, 0.6715, 0.9748], ["N", 0.5488, 0.728, 0.8157], ["Si", 0.4219, 0.5209, 0.901], ["O", 0.1135, 0.487, 0.5237], ["N", 0.0152, 0.227, 0.747], ["Sr", 0.0294, 0.5965, 0.6056], ["Sr", 0.7888, 0.2418, 0.8471], ["Si", 0.6498, 0.7055, 0.789], ["O", 0.0692, 0.1222, 0.6333], ["Sr", 0.2458, 0.0185, 0.5086], ["O", 0.2713, 0.2067, 0.4976], ["Si", 0.4606, 0.3939, 0.5895], ["Sr", 0.6358, 0.5189, 0.7188], ["Si", 0.2397, 0.2847, 0.791], ["O", 0.9739, 0.6296, 0.5368], ["O", 0.4318, 0.0183, 0.4822], ["N", 0.5445, 0.2154, 0.9407], ["O", 0.3361, 0.2105, 0.775], ["Si", 0.9656, 0.6693, 0.9287], ["O", 0.8291, 0.0509, 0.8541], ["Si", 0.0544, 0.8307, 0.8054], ["Sr", 0.8744, 0.3334, 0.6897], ["Si", 0.9784, 0.1557, 0.4859], ["O", 0.6709, 0.6009, 0.6292], ["O", 0.044, 0.0198, 0.9109], ["O", 0.341, 0.6473, 0.6493], ["Si", 0.6363, 0.1102, 0.9371], ["O", 0.7928, 0.4557, 0.6037], ["Si", 0.0204, 0.2137, 0.7938], ["N", 0.4788, 0.2674, 0.607], ["Si", 0.909, 0.9182, 0.5049], ["O", 0.7848, 0.3058, 0.5549], ["O", 0.4937, 0.6859, 0.6034], ["O", 0.0219, 0.7087, 0.814], ["O", 0.8576, 0.5267, 0.83], ["N", 0.1524, 0.5468, 0.4521], ["O", 0.68, 0.0716, 0.6766], ["N", 0.373, 0.5693, 0.9426], ["O", 0.8441, 0.7104, 0.6812], ["Sr", 0.503, 0.3399, 0.8284], ["Si", 0.3134, 0.5173, 0.6447], ["Si", 0.4554, 0.2941, 0.9202], ["Si", 0.2387, 0.4321, 0.8534], ["N", 0.4794, 0.8125, 0.9477], ["Sr", 0.3234, 0.7143, 0.552], ["O", 0.9858, 0.7766, 0.9023], ["O", 0.5585, 0.1382, 0.549], ["Si", 0.0744, 0.7361, 0.5348], ["O", 0.8823, 0.1155, 0.6594], ["Si", 0.9441, 0.1621, 0.6217], ["O", 0.2094, 0.1878, 0.7169], ["Si", 0.5115, 0.74, 0.722], ["O", 0.8029, 0.9823, 0.7881], ["Si", 0.4982, 0.1504, 0.5881], ["O", 0.6527, 0.2258, 0.7989], ["Sr", 0.7611, 0.1268, 0.5335], ["O", 0.5208, 0.7465, 0.6747], ["O", 0.0236, 0.7042, 0.9683], ["O", 0.7623, 0.1573, 0.9237], ["Sr", 0.5891, 0.9244, 0.65], ["O", 0.4995, 0.7544, 0.5141], ["N", 0.9118, 0.0953, 0.5833], ["O", 0.8206, 0.3489, 0.9068], ["O", 0.1401, 0.4946, 0.8379], ["O", 0.7683, 0.3934, 0.7808], ["O", 0.6227, 0.124, 0.4626], ["Sr", 0.3186, 0.5269, 0.7459], ["Si", 0.0683, 0.133, 0.9298], ["O", 0.8655, 0.2104, 0.4758], ["N", 0.286, 0.9763, 0.9547], ["O", 0.3, 0.3557, 0.8234], ["Si", 0.0009, 0.103, 0.5502], ["Sr", 0.8625, 0.7134, 0.853], ["O", 0.0285, 0.2132, 0.5248], ["Si", 0.7521, 0.7401, 0.9487], ["O", 0.5628, 0.3888, 0.7647], ["N", 0.3128, 0.5329, 0.5142], ["N", 0.9907, 0.8373, 0.5277], ["Sr", 0.6899, 0.4999, 0.9077], ["O", 0.0314, 0.5784, 0.907], ["Si", 0.9861, 0.5054, 0.5247], ["O", 0.3964, 0.8475, 0.6296], ["O", 0.2545, 0.7235, 0.7715], ["Sr", 0.4631, 0.2177, 0.4934], ["O", 0.4123, 0.2086, 0.7032], ["Si", 0.1093, 0.4933, 0.6844], ["N", 0.0723, 0.1121, 0.4556], ["O", 0.9967, 0.5584, 0.6724], ["N", 0.5404, 0.5432, 0.4944], ["O", 0.0384, 0.8711, 0.7626], ["N", 0.9212, 0.2922, 0.6199], ["Sr", 0.1257, 0.7516, 0.7192], ["O", 0.9288, 0.4802, 0.4858], ["N", 0.0884, 0.1407, 0.9756], ["O", 0.3521, 0.9181, 0.5602], ["O", 0.825, 0.5133, 0.7093], ["N", 0.4717, 0.0349, 0.6078], ["Si", 0.6807, 0.4699, 0.6253], ["O", 0.6706, 0.4392, 0.8429], ["O", 0.3522, 0.0331, 0.7371], ["O", 0.785, 0.9085, 0.5185], ["N", 0.2917, 0.7718, 0.9231], ["O", 0.9618, 0.9023, 0.8299], ["O", 0.6904, 0.5815, 0.786], ["O", 0.6958, 0.6926, 0.4852], ["Sr", 0.5774, 0.2398, 0.6737], ["O", 0.1525, 0.5629, 0.7186], ["N", 0.3505, 0.4519, 0.6063], ["Sr", 0.1614, 0.6796, 0.8684], ["Si", 0.3526, 0.874, 0.9439], ["O", 0.1496, 0.2055, 0.8098], ["N", 0.2447, 0.0025, 0.6211], ["N", 0.6131, 0.0037, 0.9102], ["O", 0.3473, 0.4583, 0.6825], ["N", 0.1361, 0.7296, 0.5759], ["O", 0.9584, 0.6579, 0.7368], ["Si", 0.1944, 0.5642, 0.4972], ["O", 0.1818, 0.1681, 0.9077], ["O", 0.6293, 0.7412, 0.7428], ["O", 0.961, 0.2934, 0.8216], ["Si", 0.8632, 0.3568, 0.5854], ["O", 0.5066, 0.848, 0.8748], ["Si", 0.4342, 0.7293, 0.6407], ["O", 0.1184, 0.0603, 0.5644], ["Si", 0.8907, 0.0071, 0.8183], ["Si", 0.6675, 0.3171, 0.7672], ["Si", 0.8528, 0.2501, 0.933], ["O", 0.4273, 0.3953, 0.4693], ["N", 0.7889, 0.9039, 0.6504], ["Si", 0.1741, 0.1031, 0.6055], ["N", 0.648, 0.087, 0.9835], ["O", 0.3804, 0.2347, 0.8849], ["Si", 0.2816, 0.8044, 0.8048], ["O", 0.5397, 0.9924, 0.7724], ["O", 0.4677, 0.6267, 0.7301], ["Sr", 0.0296, 0.0442, 0.7098], ["N", 0.0906, 0.364, 0.6902], ["O", 0.75, 0.7755, 0.8015], ["Si", 0.4259, 0.4721, 0.5067], ["O", 0.1797, 0.5199, 0.6459], ["N", 0.6494, 0.6419, 0.5528], ["N", 0.1863, 0.3669, 0.761], ["O", 0.3594, 0.9026, 0.793], ["Sr", 0.288, 0.2853, 0.6557], ["O", 0.9447, 0.4381, 0.5604]]}, "definitions": "The barrier for holes is the channel's valence edge less the insulator's, and that for electrons is the insulator's conduction edge less the channel's. By our own rule, the glass's valence edge passes over one filled level for every 20 anions, which in oxides usually puts it 0.2 to 0.7 eV under the highest, and with nitrogen can put it further. Its conduction edge passes over up to as many empty levels that are spread over fewer than ten atoms.", "notes_on_the_results": {"caveats": ["The channel has next to no gap in this calculation, and any that the real one has would lower the barrier for electrons."]}, "run_times": ["r²SCAN and HSE06 on the channel's crystal in our DFT code (8 atoms): 296 s on 16 vCPUs (Intel Xeon).", "melt, quench and vibrations of the glass with PET-MAD, 6 runs (115 atoms): 3,086 to 3,284 s each on 4 vCPUs (AMD EPYC).", "r²SCAN relaxation of the glass in our DFT code, 6 runs (115 atoms): 226 to 850 s each on 16 vCPUs (AMD EPYC, Intel Xeon).", "levels of the glass in our DFT code, once with HSE06 and twice with dielectric-dependent PBE0, 6 runs (115 atoms): 249 to 459 s each on 16 vCPUs (AMD EPYC, Intel Xeon).", "melt and quench of the insulator on the channel with PET-MAD, 10 runs (285 atoms): 802 to 4,012 s each on 16 vCPUs (AMD EPYC, Intel Xeon).", "r²SCAN relaxation of the stack in our DFT code, 10 runs (285 atoms): 461 to 1,709 s each on 16 vCPUs (AMD EPYC, Intel Xeon)."]}